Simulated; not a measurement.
{"formula": "TiPd8Cu2", "space_group": "C2/m", "property": "plasma frequency and Fermi velocity", "method": {"name": "r²SCAN", "program": "The DFT code and BoltzTraP2 26.3.1", "known_error": "In our tests on 28 metals, its plasma frequencies missed the measured ones by 13% in the median and were mostly too high, most of all in the magnets Fe and FeSn, at 1.7 and 2.6 times the measured."}, "notes": ["BoltzTraP2 interpolated the bands from 2974 irreducible k-points. The sums over the Fermi surface are at 300 K, without spin–orbit coupling. The plasma frequency is Drude's, unscreened. All electrons are taken to have one mean free path λ, which isn't calculated. Correlations that make electrons heavier are left out."], "structure": {"cell": {"a": 13.701, "b": 3.937, "c": 6.095, "beta": 106.5}, "sites": [["Ti", "2a", 0, 0, 0], ["Pd", "4i", 0.0959, 0, 0.4535], ["Pd", "4i", 0.1805, 0, 0.9166], ["Pd", "4i", 0.3609, 0, 0.8104], ["Pd", "4i", 0.4546, 0, 0.2688], ["Cu", "4i", 0.2736, 0, 0.3629]], "relaxed_in": "r²SCAN", "starting_structure": "a calculated one from the Alexandria database"}, "values": {"plasma_frequency_eV": 3.27, "rms_fermi_velocity_1e5_m_per_s": 3.37, "resistivity_times_mean_free_path_1e-16_ohm_m2": 18.7, "lowest_plasma_frequency_eV": 3.12, "highest_plasma_frequency_eV": 3.49, "resistivity_times_mean_free_path_along_best_axis_1e-16_ohm_m2": 17.3, "resistivity_times_mean_free_path_along_worst_axis_1e-16_ohm_m2": 21.9}, "ground_state": {"method": "r²SCAN", "program": "dft", "energy_above_hull_meV_per_atom": 20, "magnetic_order": "none"}, "notes_on_the_results": {"notes": ["The plasma frequency is 3.49 eV at 31° from the normal to the ab plane, 3.18 along b and 3.12 at 11° from [10−1], with a root mean square of 3.27. On their own k-mesh, these sums have 0.52 states per eV and atom at the Fermi level.", "The resistivity times λ is 17.3 × 10⁻¹⁶ Ω m² along b, 17.4 at 30° from [101] and 21.9 at 13° from [10−1], with a harmonic mean of 18.7."]}, "run_times": {"this_property": ["r²SCAN single point with band energies, 11 runs (11 atoms, 336 k-points): from 15 s (bands at 128 k-points) to 27 s (bands at 743 k-points) on 16 vCPUs (AMD EPYC), summing to 4.2 min.", "BoltzTraP2, band interpolation and Boltzmann transport, 4 runs (11 atoms): from 4 s (6 bands, 128 irreducible k-points) to 59 s (7 bands, 2,974 irreducible k-points) on 4 vCPUs (AMD EPYC), summing to 76 s.", "Together these used 72 vCPU-minutes."]}}